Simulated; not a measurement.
{"reaction": "GeCl3Br → GeCl3 + Br", "what": "Loss of Br from bromotrichlorogermane as a radical, in the gas", "about": "Each species is calculated as one uncharged molecule in vacuum, in its lowest form found, whatever its form in a real solid, liquid or vapour. Molecules are chosen to fill series, and some have never been made.", "series": ["Loss of Br from MCl3Br as a radical, in the gas", "Loss of X from GeCl3X as a radical, in the gas", "Loss of Br from GeBrZ3 as a radical, in the gas"], "method": {"program": "The DFT code, in Gaussian basis sets, with all electrons and scalar relativity (X2C).", "structures": "Shapes, conformers and spins were searched with the learned potential OrbMol-v2. The lowest few of each spin were then relaxed in PBE0-D3(BJ), which also gave the harmonic vibrations. That used x2c-TZVPPall on C and H, and the energies' basis on other atoms.", "energies": "Single points on those structures, each with a search for lower electronic states, in x2c-TZVPPall (quadruple zeta from K on) with added diffuse functions, and with no counterpoise correction. Open shells are unrestricted, and so is a singlet where that lowers it. Each species has the spin that is lowest in ωB97M-V, which is the main method. ωB97M(2) is a double hybrid.", "CCSD(T)": "On restricted Hartree–Fock orbitals, in x2c-TZVPPall, plus MP2's change on going to x2c-QZVPPall with added diffuse functions. Hf to Hg instead have cc-pwCVTZ-PP and cc-pwCVQZ-PP, with core potentials. The valence is correlated, with any shells just under it, and the rest is frozen. It isn't extrapolated to a complete basis.", "thermal_terms": "An ideal gas at 1 bar, of rigid rotors with PBE0-D3(BJ)'s unscaled harmonic vibrations. The entropy of modes under about 100 cm⁻¹ is damped by Grimme's formula. Only one conformer counts, so entropies and free energies of floppy molecules are rough. All the methods share these terms, and the spin–orbit shift.", "charges_and_bond_orders": "Intrinsic charges and spin populations come from the DFT code's own form of intrinsic atomic orbitals, and bond orders are Wiberg–Mayer indices in similar orbitals.", "spin_orbit_coupling": "Only degenerate radicals' first-order lowering is counted, from their PBE0 orbitals, or for a free atom from the DFT code's built-in PBE atom."}, "check_against_measurements": "On 36 measured main-group bond enthalpies (nearly all to H, halogens or alkyls, and none of them to Ga or In), ωB97M-V is off by a mean of 10 kJ/mol (3.1%), and passes the marks that were set beforehand. Its changes between like molecules are 18% off, and 40 of the 40 clear ones have the right sign. The other methods' mean errors are PBE0-D3(BJ) 4.7% on 39, r²SCAN-D4 5.4% on 39, ωB97M(2) 3.3%, CCSD(T) 3.3% on 38. Cases that the two ωB97M functionals were probably fitted to don't count for those.", "check_of_the_search": "Of 139 random reactions that were searched again, with 2.5 times the effort and other random starts, 0 of 263 species and 2 of 32 saddles came out over 4 kJ/mol lower. The largest fall in a barrier was 41 kJ/mol (13%). The reaction enthalpies moved by a mean of 0.1 kJ/mol (0.04%). That leaves out 1 whose repeat hadn't ended.", "products_less_reactants": {"enthalpy_at_298_K_kJ_per_mol": {"ωB97M-V": 298.5, "PBE0-D3(BJ)": 304.3, "r²SCAN-D4": 300.9, "ωB97M(2)": 315.9, "CCSD(T)": 315.4}, "agreement": "The 5 values agree on its sign. They span 17 kJ/mol, or 6% of ωB97M-V's.", "its_parts_kJ_per_mol": {"ωB97M-V electronic energy": 316.2, "spin–orbit shift": -15.4, "PBE0-D3(BJ) zero-point energy": -4.0, "heating to 298 K": 1.8}, "PBE0-D3(BJ)_entropy_at_298_K_J_per_mol_K": 140, "ωB97M-V_Gibbs_energy_at_1_bar_kJ_per_mol": {"298 K": 257, "500 K": 228, "700 K": 199}, "D3(BJ)_dispersion's_part_of_PBE0's_value_kJ_per_mol": 8.3}, "the_broken_bond_in_PBE0-D3(BJ)": {"ligand": "Br", "distances_Å": {"Ge–Br": 2.264}, "bond_order": 0.94, "relaxed_force_constant_N_per_m": 230, "ligand's_intrinsic_charge_e": -0.18, "ligand's_Bader_charge_e": -0.4, "electronic_energy_to_part_the_unrelaxed_fragments_kJ_per_mol": 323, "their_relaxation_afterwards_kJ_per_mol": {"the rest": -3, "the ligand": 0}}, "ceilings_on_the_rate": {"method": "A rough ceiling, as no path was searched: the equilibrium constant, times the rate at which the two products would rejoin if every collision of hard spheres 5 Å across did so, and at most kT/h. A barrier to rejoining, a change of spin or the need to line up makes the real rate lower, perhaps by powers of ten. It's the forward rate alone, in the high-pressure limit, so a small molecule at a reactor's pressure can be far slower, and a surface far faster. The rates aren't checked against measurements, and an error of 10 kJ/mol changes one 8-fold at 300 °C. The methods share their entropies, whose error can be tenfold too, and isn't in the spread.", "200 °C": {"log10_of_the_rate_per_s": {"ωB97M-V": -15.9, "PBE0-D3(BJ)": -16.5, "r²SCAN-D4": -16.1, "ωB97M(2)": -17.8, "CCSD(T)": -17.7}, "spread_across_methods_in_powers_of_ten": 1.9, "in_ωB97M-V": {"set_by": "the products' parting", "ΔH_kJ_per_mol": 298, "log10_of_the_prefactor_of_exp(−ΔH/RT)_per_s": 17.0}}, "300 °C": {"log10_of_the_rate_per_s": {"ωB97M-V": -10.1, "PBE0-D3(BJ)": -10.7, "r²SCAN-D4": -10.4, "ωB97M(2)": -11.7, "CCSD(T)": -11.7}, "spread_across_methods_in_powers_of_ten": 1.6, "in_ωB97M-V": {"set_by": "the products' parting", "ΔH_kJ_per_mol": 298, "log10_of_the_prefactor_of_exp(−ΔH/RT)_per_s": 17.0}}, "400 °C": {"log10_of_the_rate_per_s": {"ωB97M-V": -6.1, "PBE0-D3(BJ)": -6.6, "r²SCAN-D4": -6.3, "ωB97M(2)": -7.5, "CCSD(T)": -7.4}, "spread_across_methods_in_powers_of_ten": 1.3, "in_ωB97M-V": {"set_by": "the products' parting", "ΔH_kJ_per_mol": 298, "log10_of_the_prefactor_of_exp(−ΔH/RT)_per_s": 17.0}}}, "species": [{"species": "GeCl3Br", "name": "bromotrichlorogermane", "formula": "BrCl3Ge", "spin": "singlet", "starts_relaxed": {"by the learned potential": 16, "by DFT, until clearly higher": 3}, "in_PBE0-D3(BJ)": {"bonds_to_the_centre": [{"ligand": "Cl", "count": 3, "distances_Å": {"Ge–Cl": 2.116}, "bond_order": 0.89, "relaxed_force_constant_N_per_m": 271, "ligand's_intrinsic_charge_e": -0.26}, {"ligand": "Br", "count": 1, "distances_Å": {"Ge–Br": 2.264}, "bond_order": 0.94, "relaxed_force_constant_N_per_m": 230, "ligand's_intrinsic_charge_e": -0.18}], "angles_degrees": {"Br–Ge–Cl": [110], "Cl–Ge–Cl": [109]}, "centre's_charge_e": {"intrinsic": 0.96, "Bader": 1.89}, "dipole_moment_D": 0.41, "highest_filled_level_eV": -9.18, "orbital_gap_eV": 6.49, "zero_point_energy_kJ_per_mol": 13.8, "entropy_at_298_K_J_per_mol_K": 371, "strongest_harmonic_infrared_bands_[cm⁻¹,km/mol]": [[155, 16], [307, 23], [418, 52], [451, 158]], "atoms_Å": "Ge 0.000 0.000 0.000; Cl -0.292 -1.507 -1.457; Cl -1.875 0.836 0.513; Cl 0.857 -0.872 1.728; Br 1.366 1.610 -0.818"}}, {"species": "GeCl3", "name": "germanium trichloride", "formula": "Cl3Ge", "spin": "doublet", "⟨S²⟩_in_ωB97M-V": 0.754, "starts_relaxed": {"by the learned potential": 16, "by DFT, until clearly higher": 3}, "in_PBE0-D3(BJ)": {"bonds_to_the_centre": [{"ligand": "Cl", "count": 3, "distances_Å": {"Ge–Cl": 2.149}, "bond_order": 0.96, "relaxed_force_constant_N_per_m": 230, "ligand's_intrinsic_charge_e": -0.26}], "angles_degrees": {"Cl–Ge–Cl": [109]}, "centre's_charge_e": {"intrinsic": 0.78, "Bader": 1.49}, "centre's_intrinsic_spin_population": 0.59, "dipole_moment_D": 1.15, "highest_filled_level_eV": -7.64, "orbital_gap_eV": 2.95, "zero_point_energy_kJ_per_mol": 9.8, "entropy_at_298_K_J_per_mol_K": 336, "strongest_harmonic_infrared_bands_[cm⁻¹,km/mol]": [[128, 3], [162, 4], [379, 9], [418, 183]], "atoms_Å": "Ge 0.000 0.000 0.000; Cl 1.586 -1.138 -0.899; Cl 0.638 2.044 0.179; Cl -0.378 -0.783 1.965"}}, {"species": "Br", "name": "bromine atom", "formula": "Br", "smiles": "[Br]", "spin": "doublet", "⟨S²⟩_in_ωB97M-V": 0.752}], "run_times": ["search over shapes, conformers and spins, with the learned potential OrbMol-v2, 2 runs (4 to 5 atoms): 13 to 15 s each on 4 vCPUs (AMD EPYC).", "PBE0-D3(BJ) relaxations and vibrations, in the DFT code, 3 runs (1 to 5 atoms): 7 to 572 s each on 4 vCPUs (AMD EPYC, Intel Xeon).", "single points in four functionals, with PBE0's charges and bond orders, in the DFT code, 3 runs (1 to 5 atoms): 12 to 73 s each on 4 vCPUs (AMD EPYC, Intel Xeon).", "CCSD(T) in a triple-zeta basis, and MP2 in a quadruple-zeta one, in the DFT code, 2 runs (4 to 5 atoms): 48 to 71 s each on 8 vCPUs (AMD EPYC).", "CCSD(T) in a triple-zeta basis, and MP2 in a quadruple-zeta one, in the DFT code (1 atoms): 4 s on 4 vCPUs (AMD EPYC).", "PBE0-D3(BJ) single points of the two unrelaxed fragments, in the DFT code (4 atoms): 8 s on 4 vCPUs (AMD EPYC)."]}